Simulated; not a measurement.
{"formula": "CrMn2Pt9", "space_group": "P4/mmm", "property": "altermagnetism and spin splitting", "method": {"name": "r²SCAN", "program": "dft", "known_error": "Its classing of a given order agreed with a second analysis for all 137 antiferromagnets in our tests, so it is as sure as the calculated order and structure."}, "notes": ["The values leave out spin–orbit coupling.", "The remaining notes are on the crystal's structure and ground state.", "r²SCAN puts the magnetic metals Cr, Fe and Co too low in energy beside many of their compounds, so one that has been made can seem unstable, most of all where that element is among its competing phases.", "r²SCAN can give a metal moments that are too large, or that the real one lacks, and can choose the wrong order."], "caution": "The crystal's structure or ground state is in some doubt; see the notes after the results.", "structure": {"cell": {"a": 3.904, "c": 11.712}, "sites": [["Cr", "1a", 0, 0, 0], ["Mn", "2g", 0, 0, 0.3332], ["Pt", "1c", 0.5, 0.5, 0], ["Pt", "2e", 0, 0.5, 0.5], ["Pt", "2h", 0.5, 0.5, 0.3328], ["Pt", "4i", 0, 0.5, 0.1647]], "relaxed_in": "r²SCAN", "starting_structure": "a calculated one from the Alexandria database"}, "values": {"is_altermagnet": false, "largest_spin_moment_within_a_sphere_μB": 4.1}, "ground_state": {"method": "r²SCAN", "program": "dft", "energy_above_hull_meV_per_atom": 3, "magnetic_order": "antiferromagnetic", "kind_of_order_is_decided_in_this_method": false}, "notes_on_the_results": {"notes": ["In the calculated order, spins are opposed in 1/5 of the Mn–Mn pairs at 3.90 Å and in none of the Cr–Mn pairs at 5.52 Å. The real crystal's pattern can be another.", "It isn't an altermagnet, since a translation takes one spin's atoms to the other's, which makes the two spins' bands the same at every k-point. None of the orders that were searched is one.", "The remaining notes are on the crystal's structure and ground state.", "The magnetic order is undecided, since the lowest states are too close to rank with confidence."]}}